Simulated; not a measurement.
{"formula": "C3H6N4O", "space_group": "P2_1/c", "property": "spin–orbit splittings at the band edges", "method": {"name": "r²SCAN with spin–orbit coupling", "program": "dft", "known_error": "In our tests on 11 semiconductors with no atom heavier than tellurium, r²SCAN's split-off energies were typically 5% under the measured ones (in Carrier and Wei, arXiv:cond-mat/0403409), while its gaps are usually too narrow, and its spin splittings have had only one test against measurement (Sakano et al., arXiv:1205.3005)."}, "notes": ["The bands, and so the gap, were made self-consistent with spin–orbit coupling, with no atom moved.", "The crystal has an inversion, which with time reversal keeps every level twofold, so no band's spins are split.", "Coordinates of k are in the reciprocal axes of the conventional cell.", "The remaining notes are on the crystal's structure and ground state.", "In a crystal of molecules, the gap in r²SCAN+rVV10 was typically 35 to 45% narrower than by G₀W₀ in our tests."], "values": {"r²SCAN_gap_without_the_coupling_eV": 4.83, "r²SCAN_gap_with_the_coupling_eV": 4.82, "valence_top_at": "zone-boundary point k = (0.5, 0, 0)", "conduction_bottom_at": "near k = (0.08, 0, −0.42)", "valence_spin_splitting_meV": 0, "valence_spin_splitting_coefficient_α_eV_Å": 0, "conduction_spin_splitting_meV": 0, "conduction_spin_splitting_coefficient_α_eV_Å": 0}, "structure": {"cell": {"a": 7.579, "b": 8.639, "c": 8.764, "beta": 121.33}, "sites": [["C", "4e", 0.0098, 0.0434, 0.2447], ["C", "4e", 0.2023, 0.5557, 0.8339], ["C", "4e", 0.3114, 0.0895, 0.8], ["H", "4e", 0.0101, 0.1207, 0.1466], ["H", "4e", 0.0029, 0.6107, 0.156], ["H", "4e", 0.1989, 0.6382, 0.737], ["H", "4e", 0.3309, 0.7034, 0.031], ["H", "4e", 0.3054, 0.0447, 0.6823], ["H", "4e", 0.3357, 0.0205, 0.3761], ["O", "4e", 0.2115, 0.6324, 0.9808], ["N", "4e", 0.1754, 0.0521, 0.8472], ["N", "4e", 0.23, 0.1235, 1.0018], ["N", "4e", 0.3955, 0.2012, 0.0464], ["N", "4e", 0.4504, 0.1824, 0.9234]], "relaxed_in": "r²SCAN+rVV10", "starting_structure": "a measured one from the Crystallography Open Database"}, "ground_state": {"method": "r²SCAN+rVV10", "program": "dft", "energy_above_hull_meV_per_atom": 299, "magnetic_order": "none"}, "notes_on_the_results": {"notes": ["Without the coupling, neither edge is a threefold level that lies clear of the other bands, so no split-off energy is given.", "The remaining notes are on the crystal's structure and ground state.", "Its volume ends 8% smaller and its cell's b ends 6% shorter than in the measured structure from which it began. The calculation leaves out thermal and zero-point expansion."]}, "run_times": {"this_property": ["r²SCAN single point, 2 runs (56 atoms): 7 s (3×3×3 k-mesh) and 11 s (90 k-points) on 16 vCPUs (AMD EPYC).", "r²SCAN single point with band energies, 3 runs (56 atoms, 3×3×3 k-mesh): from 6 s (bands at 20 k-points) to 21 s (bands at 72 k-points) on 16 vCPUs, summing to 35 s.", "r²SCAN+SOC single point with band energies (56 atoms, 3×3×3 k-mesh, with a search for the band edges over many further k-points): 16 s on 16 vCPUs (AMD EPYC).", "Together these used 18 vCPU-minutes."]}}